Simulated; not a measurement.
{"formula": "BaNbF7", "space_group": "P2_1/m", "property": "electronic permittivity and Born charges", "method": {"name": "HSE06 perturbation theory, with the ions held, on the structure from r²SCAN", "program": "dft", "known_error": "In our tests of HSE06 on 19 crystals without moments, the electronic permittivity was typically 2% from the measured one, and at worst 35% too low."}, "notes": ["The indices and the reflectance, at normal incidence, hold well below the gap and above the vibrations, and the polarisability is by Clausius and Mossotti's relation. A single permittivity is a mean over directions, and the single index and the reflectance follow from the mean electronic permittivity. The principal indices are listed lowest first, and the birefringence is their spread.", "Tensors have x along a and y in the plane of a and b, and a Born tensor is that of the atom at its site's listed position, with a row for each direction of the field. An element's sites are numbered in the structure's order.", "The structure's stability wasn't tested in HSE06.", "The remaining notes are on the crystal's structure and ground state.", "The gap of a halide in r²SCAN is typically 25 to 35% too narrow, by our tests."], "caution": "The crystal's structure or ground state is in some doubt; see the notes after the results.", "values": {"electronic_permittivity": 2.39, "refractive_index": 1.55, "principal_refractive_indices": [1.536, 1.536, 1.566], "birefringence": 0.03, "reflectance_below_the_gap": 0.046, "electronic_polarisability_Å3_per_formula_unit": 9.89, "electronic_permittivity_tensor": [[2.37, 0, 0.03], [0, 2.36, 0], [0.03, 0, 2.44]], "born_charges_e": [{"site": "Ba", "mean": 2.88, "tensor": [[2.77, 0, -0.05], [0, 2.86, 0], [0.11, 0, 3.01]]}, {"site": "Nb", "mean": 5.16, "tensor": [[5.11, 0, 0.28], [0, 5.0, 0], [0.08, 0, 5.37]]}, {"site": "F1", "mean": -1.11, "tensor": [[-1.42, 0, 0.69], [0, -0.54, 0], [0.76, 0, -1.36]]}, {"site": "F2", "mean": -1.16, "tensor": [[-1.08, 0, 0.51], [0, -0.62, 0], [0.49, 0, -1.77]]}, {"site": "F3", "mean": -1.16, "tensor": [[-0.94, 0, -0.65], [0, -0.59, 0], [-0.63, 0, -1.94]]}, {"site": "F4", "mean": -1.2, "tensor": [[-1.17, -0.57, -0.43], [-0.54, -1.37, -0.28], [-0.39, -0.25, -1.07]]}, {"site": "F5", "mean": -1.11, "tensor": [[-1.05, -0.75, 0.04], [-0.75, -1.69, 0.05], [-0.01, -0.04, -0.58]]}]}, "structure": {"cell": {"a": 4.989, "b": 7.508, "c": 7.003, "beta": 94.12}, "sites": [["Ba", "2e", 0.0343, 0.25, 0.313], ["Nb", "2e", 0.4566, 0.25, 0.7832], ["F", "2e", 0.1582, 0.25, 0.9426], ["F", "2e", 0.5787, 0.25, 0.5182], ["F", "2e", 0.6254, 0.25, 0.0447], ["F", "4f", 0.1967, 0.0797, 0.6466], ["F", "4f", 0.3336, 0.5364, 0.2112]], "relaxed_in": "r²SCAN", "starting_structure": "a guess, made by putting other elements into a known structure and scaling its cell"}, "ground_state": {"method": "r²SCAN", "program": "dft", "energy_above_hull_meV_per_atom": 8, "magnetic_order": "none"}, "notes_on_the_results": {"notes": ["The remaining notes are on the crystal's structure and ground state.", "The crystal lies 8 meV per atom above another structure of this formula, one built by analogy with a form of BaTaF₇, in space group Pa-3."]}, "run_times": {"this_property": ["HSE06 single point (18 atoms, 12 k-points): 11 s on 16 vCPUs (AMD EPYC).", "HSE06 DFPT permittivity and Born charges with their ground state (18 atoms, 12 k-points, further k-points of its own for the field's response): 63 s on 16 vCPUs (AMD EPYC).", "Together these used 20 vCPU-minutes."]}}